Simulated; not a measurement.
{"formula": "Na3LiI4", "space_group": "Cmmm", "property": "electric field gradients and quadrupole couplings", "method": {"name": "r²SCAN+rVV10", "program": "dft", "known_error": "In our tests on 74 crystals, 83 quadrupole couplings of various elements lay typically 10% from the measured ones, and within 25% four times in five, though small ones can be far off."}, "notes": ["The gradients are for atoms at rest. Vzz is the tensor's principal value of largest size. A coupling is the size of eQVzz/h, for the isotope's tabulated quadrupole moment Q (Stone, IAEA, INDC(NDS)-0833, 2021). A site's number counts its element's sites in the structure's order.", "Spin–orbit coupling is left out, which can move the gradients at and beside I. In our tests it moved some heavy elements' by next to nothing, and Bi's in Bi₂Se₃ by over half.", "The remaining notes are on the crystal's structure and ground state.", "The gap of a halide in r²SCAN+rVV10 is typically 25 to 35% too narrow, by our tests.", "With spin–orbit coupling a gap in r²SCAN+rVV10 is usually too narrow, so it needn't be nearer the real one than the gap without."], "caution": "Some of these results are doubtful; see the notes after them.", "values": {"sites": {"Na1": {"Vzz_1e21_V_per_m2": -0.046, "asymmetry": 0.82, "isotope": "23Na", "quadrupole_coupling_size_MHz": 0.116, "highest_NQR_line_MHz": 0.064}, "Na2": {"Vzz_1e21_V_per_m2": -0.064, "asymmetry": 0.86, "isotope": "23Na", "quadrupole_coupling_size_MHz": 0.161, "highest_NQR_line_MHz": 0.09}, "Li": {"Vzz_1e21_V_per_m2": 0.0}, "I1": {"Vzz_1e21_V_per_m2": -3.29, "asymmetry": 0.01, "Vzz_axis": "along b (towards a neighbouring Na)", "isotope": "127I", "quadrupole_coupling_size_MHz": 54.8, "highest_NQR_line_MHz": 16.4}, "I2": {"Vzz_1e21_V_per_m2": 3.3, "asymmetry": 0.13, "Vzz_axis": "along b (along its bonds to Li and Na)", "isotope": "127I", "quadrupole_coupling_size_MHz": 55.0, "highest_NQR_line_MHz": 16.4}}}, "structure": {"cell": {"a": 8.924, "b": 12.594, "c": 4.444}, "sites": [["Na", "2a", 0, 0, 0], ["Na", "4f", 0.25, 0.25, 0.5], ["Li", "2b", 0.5, 0, 0], ["I", "4h", 0.2612, 0, 0.5], ["I", "4i", 0, 0.2559, 0]], "relaxed_in": "r²SCAN+rVV10", "starting_structure": "a calculated one from the Alexandria database"}, "ground_state": {"method": "r²SCAN+rVV10", "program": "dft", "energy_above_hull_meV_per_atom": 8, "magnetic_order": "none"}, "notes_on_the_results": {"notes": ["By Löwdin's projections, I1's p orbital along the axis of Vzz holds 1.90 electrons, and the two across it 1.90 each on average; I2's p orbital along the axis of Vzz holds 1.90 electrons, and the two across it 1.90 each on average. These counts move charge from anions to cations, so they compare only between sites with like neighbours, and to about 0.03 electron. In our tests an imbalance of under 0.2 electron followed the gradient poorly.", "At Li, Vzz is under 0.005 in size, and is counted as zero.", "Where the asymmetry is near 1, Vzz's sign and axis say little.", "The remaining notes are on the crystal's structure and ground state.", "Learned potentials relaxed some other structures of this formula and put them higher, and DFT didn't calculate them, so one may still be lower."]}, "run_times": {"this_property": ["r²SCAN+rVV10 single point with electric field gradients (8 atoms, 144 k-points): 23 s on 4 vCPUs (Intel Xeon).", "r²SCAN+rVV10 single point (8 atoms, 144 k-points): 25 s on 4 vCPUs (Intel Xeon).", "Together these used 3.2 vCPU-minutes."]}}